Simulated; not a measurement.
{"formula": "TlMnGe2Br8", "space_group": "P-1", "property": "electric field gradients and quadrupole couplings", "method": {"name": "r²SCAN+U+rVV10 (U = 1.7 eV on Mn)", "program": "dft", "known_error": "In our tests on 74 crystals, none a known magnet or with a U, 83 quadrupole couplings lay typically 10% from the measured ones, but small ones can be far off, and in four salts with nearly degenerate d orbitals Fe's Mössbauer splittings were mostly 1.6 to 3 times too large."}, "notes": ["The gradients are for atoms at rest. Vzz is the tensor's principal value of largest size. A coupling is the size of eQVzz/h, for the isotope's tabulated quadrupole moment Q (Stone, IAEA, INDC(NDS)-0833, 2021). A site's number counts its element's sites in the structure's order.", "Spin–orbit coupling is left out, which can move the gradients at and beside Tl. In our tests it moved some heavy elements' by next to nothing, and Bi's in Bi₂Se₃ by over half.", "We haven't compared a gradient at Tl with measurement, so the known error doesn't cover it.", "The gradients are those of the magnetic state, whose order, uneven filling of the orbitals or slight distortion can give a site a gradient or an asymmetry that the structure's symmetry forbids. Where it makes a site's atoms differ, the largest is given. An NQR line leaves out the hyperfine field of that order, which would split it.", "The remaining notes are on the crystal's structure and ground state.", "In our tests on five chlorides and bromides, the gap in r²SCAN with a U was up to 1.5 eV too narrow.", "r²SCAN+U+rVV10 can choose the wrong magnetic order, or give one to a crystal that really has none."], "caution": "Some of these results are doubtful; see the notes after them.", "structure": {"cell": {"a": 6.256, "b": 7.317, "c": 8.6, "alpha": 93.88, "beta": 93.68, "gamma": 110.6}, "sites": [["Tl", "1a", 0, 0, 0], ["Mn", "1b", 0, 0, 0.5], ["Ge", "2i", 0.3106, 0.657, 0.6743], ["Br", "2i", 0.0604, 0.7561, 0.3164], ["Br", "2i", 0.2629, 0.3091, 0.3275], ["Br", "2i", 0.3243, 0.6842, 0.9573], ["Br", "2i", 0.3472, 0.0368, 0.676]], "relaxed_in": "r²SCAN+U+rVV10 (U = 1.7 eV on Mn)", "starting_structure": "a calculated one from the Alexandria database"}, "values": {"sites": {"Tl": {"Vzz_1e21_V_per_m2": 7.01, "asymmetry": 0.78}, "Mn": {"Vzz_1e21_V_per_m2": 1.7, "asymmetry": 0.97, "isotope": "55Mn", "quadrupole_coupling_size_MHz": 13.6, "highest_NQR_line_MHz": 3.62}, "Ge": {"Vzz_1e21_V_per_m2": -12.4, "asymmetry": 0.37, "isotope": "73Ge", "quadrupole_coupling_size_MHz": 58.7, "highest_NQR_line_MHz": 9.67}, "Br1": {"Vzz_1e21_V_per_m2": 29.9, "asymmetry": 0.32, "Vzz_axis": "towards a neighbouring Mn", "isotope": "79Br", "quadrupole_coupling_size_MHz": 223, "highest_NQR_line_MHz": 113}, "Br2": {"Vzz_1e21_V_per_m2": 23.9, "asymmetry": 0.39, "Vzz_axis": "towards a neighbouring Ge", "isotope": "79Br", "quadrupole_coupling_size_MHz": 178, "highest_NQR_line_MHz": 91.3}, "Br3": {"Vzz_1e21_V_per_m2": 33.0, "asymmetry": 0.09, "Vzz_axis": "towards a neighbouring Ge", "isotope": "79Br", "quadrupole_coupling_size_MHz": 246, "highest_NQR_line_MHz": 123}, "Br4": {"Vzz_1e21_V_per_m2": -26.2, "asymmetry": 0.78, "Vzz_axis": "at 88° to its shortest bond (to Mn)", "isotope": "79Br", "quadrupole_coupling_size_MHz": 196, "highest_NQR_line_MHz": 107}}}, "ground_state": {"method": "r²SCAN+U+rVV10", "program": "dft", "energy_above_hull_meV_per_atom": 124, "magnetic_order": "ferromagnetic", "kind_of_order_is_decided_in_this_method": false}, "notes_on_the_results": {"notes": ["By Löwdin's projections, Br1's p orbital along the axis of Vzz holds 1.64 electrons, and the two across it 1.86 each on average; Br3's p orbital along the axis of Vzz holds 1.53 electrons, and the two across it 1.88 each on average; Br4's p orbital along the axis of Vzz holds 1.91 electrons, and the two across it 1.69 each on average. These counts move charge from anions to cations, so they compare only between sites with like neighbours, and to about 0.03 electron. In our tests such counts followed large changes of a gradient, but not always those of about 10%.", "Where the asymmetry is near 1, Vzz's sign and axis say little.", "The remaining notes are on the crystal's structure and ground state.", "The magnetic order is undecided, since the lowest states are too close to rank with confidence.", "The electrons with a U may settle in several states, and this is the lowest that a search found in this cell."]}, "run_times": {"this_property": ["r²SCAN+U+rVV10 single point with electric field gradients (12 atoms, 144 k-points, spin-polarised): 74 s on 16 vCPUs (Intel Xeon).", "r²SCAN+U+rVV10 single point (12 atoms, 144 k-points, spin-polarised): 79 s on 16 vCPUs (Intel Xeon).", "Together these used 41 vCPU-minutes."]}}